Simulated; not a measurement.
{"formula": "NiPt3Zn", "space_group": "C2/m", "property": "plasma frequency and Fermi velocity", "method": {"name": "r²SCAN", "program": "The DFT code and BoltzTraP2 26.3.1", "known_error": "In our tests on 28 metals, its plasma frequencies missed the measured ones by 13% in the median and were mostly too high, most of all in the magnets Fe and FeSn, at 1.7 and 2.6 times the measured."}, "notes": ["BoltzTraP2 interpolated the bands from 3162 irreducible k-points. The sums over the Fermi surface are at 300 K, without spin–orbit coupling. The plasma frequency is Drude's, unscreened. All electrons are taken to have one mean free path λ, which isn't calculated. Correlations that make electrons heavier are left out.", "These are the figures of the magnetic order that is given, and can change much with that order.", "The remaining notes are on the crystal's structure and ground state.", "r²SCAN can give a metal moments that are too large, or that the real one lacks, and can choose the wrong order."], "structure": {"cell": {"a": 8.659, "b": 3.791, "c": 8.589, "beta": 91.56}, "sites": [["Ni", "4i", 0.2475, 0, 0.2496], ["Pt", "4i", 0.1556, 0, 0.5581], ["Pt", "4i", 0.348, 0, 0.9479], ["Pt", "4i", 0.4563, 0, 0.6572], ["Zn", "4i", 0.0519, 0, 0.8486]], "relaxed_in": "r²SCAN", "starting_structure": "a calculated one from the Alexandria database"}, "values": {"plasma_frequency_eV": 3.93, "rms_fermi_velocity_1e5_m_per_s": 3.44, "resistivity_times_mean_free_path_1e-16_ohm_m2": 13.8, "lowest_plasma_frequency_eV": 3.5, "highest_plasma_frequency_eV": 4.31, "resistivity_times_mean_free_path_along_best_axis_1e-16_ohm_m2": 12.0, "resistivity_times_mean_free_path_along_worst_axis_1e-16_ohm_m2": 15.8, "spin_polarisation_of_current_percent": 46}, "ground_state": {"method": "r²SCAN", "program": "dft", "energy_above_hull_meV_per_atom": 74, "magnetic_order": "ferromagnetic"}, "notes_on_the_results": {"notes": ["The plasma frequency is 4.31 eV along b, 3.93 at 18° from the normal to the ab plane and 3.50 at 18° from a, with a root mean square of 3.93.", "The resistivity times λ is 12.0 × 10⁻¹⁶ Ω m² along b, 14.2 at 12° from the normal to the ab plane and 15.8 at 12° from a, with a harmonic mean of 13.8.", "The mean plasma frequency is 3.35 eV for the majority spin and 2.05 eV for the minority spin, which add in squares. In these sums the two spins have 0.25 and 0.45 states per eV and atom, with root-mean-square velocities of 4.94 and 2.23 × 10⁵ m/s. With one relaxation time, the current's spin polarisation is 46%, in favour of the majority spin.", "The remaining notes are on the crystal's structure and ground state.", "Another structure of this formula, one from Alexandria in space group Cmcm, lies 71 meV per atom below the crystal."]}, "run_times": {"this_property": ["r²SCAN single point with band energies, 15 runs (10 atoms, 648 k-points, spin-polarised): from 37 s (bands at 414 k-points) to 1.9 min (bands at 452 k-points) on 16 vCPUs, summing to 17 min.", "BoltzTraP2, band interpolation and Boltzmann transport, 4 runs (10 atoms): from 8 s (17 bands, 163 irreducible k-points) to 61 s (17 bands, 3,162 irreducible k-points) on 4 vCPUs (AMD EPYC), summing to 91 s.", "Together these used 4.5 vCPU-hours."]}}